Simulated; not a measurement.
{"formula": "SiS2", "space_group": "P2_1/c", "property": "Seebeck coefficient against doping and temperature", "of": {"carriers": "holes"}, "method": {"name": "Boltzmann equation at a constant relaxation time, on HSE06's bands with spin–orbit coupling, as our own script fitted them to its levels and r²SCAN's", "program": "The DFT code and BoltzTraP2 26.3.1", "known_error": "In our only tests with gaps over 1 eV in r²SCAN, on three oxides and TiCoSb, whose gaps reach 2.2 eV, it fell short of all 14 measured coefficients, typically by a third. Our checks add no k-points between the lines that a note describes, so a value can occasionally be off by several times what they show, above all where many bands cross near an edge, as in a supercell."}, "notes": ["Each mass is that of one parabolic band with as many holes and the same conductivity or Seebeck coefficient.", "The values without an axis are for grains of all orientations side by side. In so low a symmetry the axes are the conductivity's principal ones, which are found anew at each doping and temperature.", "While one sign of carrier conducts, the coefficient depends on how the relaxation time changes with energy, and not on its length. The second set of values has scattering in proportion to the density of states, which in doped crystals missed measurements by more, nearly always falling short, and sometimes had the wrong sign.", "Doping only moves the Fermi level in the static crystal's bands, which is crude at 10²¹ per cm³. Phonon drag and polarons are left out, and whether the crystal can be so doped or so heated isn't calculated.", "The remaining notes are on the crystal's structure and ground state.", "The gap in r²SCAN is typically 20 to 30% too narrow, by our tests."], "caution": "Some of these results are doubtful; see the notes after them.", "structure": {"cell": {"a": 7.39, "b": 7.52, "c": 15.081, "beta": 101.89}, "sites": [["Si", "4e", 0.0591, 0.1406, 0.3365], ["Si", "4e", 0.1966, 0.1294, 0.6645], ["Si", "4e", 0.3653, 0.1295, 0.0009], ["S", "4e", 0.0863, 0.611, 0.9036], ["S", "4e", 0.0894, 0.1276, 0.921], ["S", "4e", 0.2242, 0.6228, 0.2308], ["S", "4e", 0.2554, 0.1409, 0.2495], ["S", "4e", 0.4054, 0.1372, 0.5843], ["S", "4e", 0.4143, 0.6184, 0.5713]], "relaxed_in": "r²SCAN", "starting_structure": "a calculated one from the Materials Project"}, "values": {"net_doping_per_cm3": [1e+18, 1e+19, 1e+20, 1e+21], "seebeck_coefficient_microvolt_per_K": {"300 K": [690, 492, 295, 105], "600 K": [759, 561, 363, 169], "900 K": [804, 606, 408, 214]}, "seebeck_coefficient_with_scattering_by_density_of_states_microvolt_per_K": {"300 K": [646, 448, 253, 80], "600 K": [734, 536, 338, 149], "900 K": [781, 583, 385, 191]}, "seebeck_coefficient_by_axis_microvolt_per_K": {"best conducting": {"300 K": [686, 487, 290, 93], "600 K": [741, 542, 344, 145], "900 K": [783, 585, 386, 191]}, "second": {"300 K": [683, 485, 287, 101], "600 K": [760, 561, 364, 174], "900 K": [810, 611, 413, 222]}, "third": {"300 K": [736, 538, 341, 154], "600 K": [807, 608, 410, 211], "900 K": [838, 639, 440, 240]}}, "conductivity_over_relaxation_time_1e18_per_ohm_m_s": {"300 K": [0.0073, 0.073, 0.71, 5.2], "600 K": [0.0043, 0.043, 0.42, 3.6], "900 K": [0.0032, 0.032, 0.31, 2.8]}, "conductivity_over_relaxation_time_by_axis_1e18_per_ohm_m_s": {"best conducting": {"300 K": [0.011, 0.11, 1.1, 7.7], "600 K": [0.0059, 0.059, 0.57, 4.6], "900 K": [0.0039, 0.039, 0.39, 3.3]}, "second": {"300 K": [0.0084, 0.084, 0.81, 5.6], "600 K": [0.0048, 0.048, 0.47, 4.0], "900 K": [0.0036, 0.036, 0.35, 3.2]}, "third": {"300 K": [0.0026, 0.026, 0.25, 2.3], "600 K": [0.0022, 0.022, 0.22, 2.1], "900 K": [0.002, 0.02, 0.2, 1.9]}}, "fermi_level_below_the_valence_band_top_eV": {"300 K": [-0.16, -0.1, -0.04, 0.04], "600 K": [-0.37, -0.25, -0.13, 0.0], "900 K": [-0.6, -0.42, -0.24, -0.05]}, "conductivity_mass_in_electron_masses": {"300 K": [3.8, 3.8, 4.0, 5.4], "600 K": [6.6, 6.6, 6.7, 7.9], "900 K": [8.9, 8.9, 9.0, 10]}, "seebeck_mass_in_electron_masses": {"300 K": [4.6, 4.6, 4.5, 3.8], "600 K": [3.9, 3.9, 3.9, 3.6], "900 K": [3.7, 3.7, 3.7, 3.6]}, "highest_power_factor_over_relaxation_time_1e10_W_per_m_K2_s": {"300 K": 8.1, "600 K": 10, "900 K": 13}, "doping_at_that_power_factor_per_cm3": {"300 K": 4e+20, "600 K": 8e+20, "900 K": 1e+21}, "seebeck_coefficient_at_that_power_factor_microvolt_per_K": {"300 K": 188, "600 K": 190, "900 K": 214}, "gap_of_these_bands_eV": 3.86}, "ground_state": {"method": "r²SCAN", "program": "dft", "energy_above_hull_meV_per_atom": 18, "magnetic_order": "none"}, "notes_on_the_results": {"notes": ["The bands are r²SCAN's, corrected by a fit to HSE06's own levels at 34 k-points. Near the edges the fit misses a point that is left out of it by about 3 meV, on average.", "The bands have a gap of 3.86 eV, against a gap of 3.18 eV in r²SCAN with spin–orbit coupling.", "The sums count the calculated bands' states within 1.2 eV of the band edges, with BoltzTraP2's limit on the Fermi function's argument (fd._FD_XMAX) set to 60. For the second set, our script finds the mean squared velocity at each energy in bins of 0.005 meV, on up to eight randomly shifted k-meshes.", "BoltzTraP2 interpolated the bands from 534 k-points that symmetry leaves distinct, and misses further points near the edges by about 2 meV. The crystal's lattice planes lie up to 14.8 Å apart, so each k-point near a band edge was put on a line of 16 across the zone, at right angles to those planes. As a check, the sums were repeated with lines of half as many, and with a Fourier series that is smoother from one line to the next, each time with other random shifts. That changes the given tables of Seebeck coefficients and conductivities by 5% or less, with a coefficient's size taken as at least 86 μV/K and at most 500.", "The highest power factor is sought among the dopings of 10¹⁷ to 10²¹ per cm³ that give the coefficient the carriers' own sign, and leave the Fermi level within 0.5 eV of the gap. At 900 K it is still rising at one of those limits.", "The remaining notes are on the crystal's structure and ground state.", "The crystal lies 18 meV per atom above another structure of this formula, one built by analogy with a form of GeS₂, in space group P2_1/c too, whose strongest bonds, judged by their lengths, form layers.", "Another structure of this formula, a measured one (COD 1010272) in space group Ibam, whose strongest bonds, judged by their lengths, form chains, lies 16 meV per atom below the crystal."]}, "run_times": {"this_property": ["r²SCAN+SOC single point with band energies, 5 runs (36 atoms, 12 k-points): from 18 s (bands at 4 k-points) to 92 s (bands at 52 k-points) on 16 vCPUs (AMD EPYC), summing to 5.0 min.", "Gaussian-process model of a hybrid's correction to the bands, 3 runs: 1 to 2 s each on 4 vCPUs (AMD EPYC), summing to 4 s.", "HSE06+SOC single point with band energies, 5 runs (36 atoms, 9 k-points, bands at 6 k-points, light settings): 1.9 to 4.2 min each on 32 vCPUs, summing to 12 min.", "r²SCAN+SOC single point with band energies, 6 runs (36 atoms, 12 k-points): from 3.3 min (bands at 69 k-points) to 10 min (bands at 68 k-points) on 16 vCPUs (Intel Xeon), summing to 32 min.", "BoltzTraP2, band interpolation and Boltzmann transport, 3 runs (36 atoms, 34 bands): from 22 s (270 irreducible k-points) to 33 s (534 irreducible k-points) on 4 vCPUs (AMD EPYC), summing to 83 s.", "Together these used 17 vCPU-hours."]}}